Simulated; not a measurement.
{"formula": "GaAlO3", "space_group": "Pna2_1", "property": "Seebeck coefficient against doping and temperature", "of": {"carriers": "electrons"}, "method": {"name": "Boltzmann equation at a constant relaxation time, on HSE06's bands with spin–orbit coupling, as our own script fitted them to its levels and r²SCAN's", "program": "The DFT code and BoltzTraP2 26.3.1", "known_error": "In our only tests with gaps over 1 eV in r²SCAN, on three oxides and TiCoSb, whose gaps reach 2.2 eV, it fell short of all 14 measured coefficients, typically by a third. Our checks add no k-points between the lines that a note describes, so a value can occasionally be off by several times what they show, above all where many bands cross near an edge, as in a supercell."}, "notes": ["Each mass is that of one parabolic band with as many electrons and the same conductivity or Seebeck coefficient.", "The values without an axis are for grains of all orientations side by side.", "While one sign of carrier conducts, the coefficient depends on how the relaxation time changes with energy, and not on its length. The second set of values has scattering in proportion to the density of states, which in doped crystals missed measurements by more, nearly always falling short, and sometimes had the wrong sign.", "The highest power factor is sought among the dopings of 10¹⁷ to 10²¹ per cm³ that give the coefficient the carriers' own sign, and leave the Fermi level within 0.5 eV of the gap.", "Doping only moves the Fermi level in the static crystal's bands, which is crude at 10²¹ per cm³. Phonon drag and polarons are left out, and whether the crystal can be so doped or so heated isn't calculated.", "The remaining notes are on the crystal's structure and ground state.", "The gap in r²SCAN is typically 20 to 30% too narrow, by our tests."], "structure": {"cell": {"a": 4.94, "b": 8.513, "c": 9.063}, "sites": [["Ga", "4a", 0.1811, 0.1495, 0], ["Ga", "4a", 0.1848, 0.8421, 0.1862], ["Al", "4a", 0.1787, 0.4659, 0.2016], ["Al", "4a", 0.1888, 0.1576, 0.4093], ["O", "4a", 0.0175, 0.6793, 0.0592], ["O", "4a", 0.0301, 0.3359, 0.0597], ["O", "4a", 0.0372, 0.0126, 0.5605], ["O", "4a", 0.1491, 0.8308, 0.8223], ["O", "4a", 0.1511, 0.5073, 0.7909], ["O", "4a", 0.1685, 0.155, 0.7954]], "relaxed_in": "r²SCAN", "starting_structure": "a calculated one from the Materials Project"}, "values": {"net_doping_per_cm3": [1e+18, 1e+19, 1e+20, 1e+21], "seebeck_coefficient_microvolt_per_K": {"300 K": [-357, -171, -49, null], "600 K": [-447, -254, -94, null], "900 K": [-501, -305, -131, null]}, "seebeck_coefficient_with_scattering_by_density_of_states_microvolt_per_K": {"300 K": [-313, -133, -30, null], "600 K": [-399, -208, -61, null], "900 K": [-451, -256, -90, null]}, "seebeck_coefficient_by_axis_microvolt_per_K": {"a": {"300 K": [-357, -171, -49, null], "600 K": [-447, -254, -94, null], "900 K": [-501, -306, -131, null]}, "b": {"300 K": [null, null, -49, null], "600 K": [-447, -254, -94, null], "900 K": [-501, -306, -131, null]}, "c": {"300 K": [-357, null, -50, null], "600 K": [-447, -254, -94, null], "900 K": [-501, -305, -130, null]}}, "conductivity_over_relaxation_time_1e18_per_ohm_m_s": {"300 K": [0.08, 0.79, 7.4, null], "600 K": [0.077, 0.77, 7.3, null], "900 K": [0.075, 0.75, 7.1, null]}, "conductivity_over_relaxation_time_by_axis_1e18_per_ohm_m_s": {"a": {"300 K": [0.081, 0.8, 7.5, null], "600 K": [0.078, 0.78, 7.4, null], "900 K": [0.076, 0.76, 7.2, null]}, "b": {"300 K": [null, null, 7.6, null], "600 K": [0.079, 0.79, 7.5, null], "900 K": [0.077, 0.77, 7.3, null]}, "c": {"300 K": [0.077, null, 7.1, null], "600 K": [0.075, 0.74, 7.0, null], "900 K": [0.072, 0.72, 6.9, null]}}, "fermi_level_above_the_conduction_band_bottom_eV": {"300 K": [-0.04, 0.03, 0.21, null], "600 K": [-0.14, -0.01, 0.2, null], "900 K": [-0.26, -0.07, 0.18, null]}, "conductivity_mass_in_electron_masses": {"300 K": [0.35, 0.36, 0.38, null], "600 K": [0.36, 0.37, 0.39, null], "900 K": [0.38, 0.38, 0.39, null]}, "seebeck_mass_in_electron_masses": {"300 K": [0.34, 0.35, 0.36, null], "600 K": [0.35, 0.35, 0.36, null], "900 K": [0.35, 0.35, 0.36, null]}, "highest_power_factor_over_relaxation_time_1e10_W_per_m_K2_s": {"300 K": null, "600 K": 6.8, "900 K": 12}, "doping_at_that_power_factor_per_cm3": {"300 K": null, "600 K": 5e+19, "900 K": 9e+19}, "seebeck_coefficient_at_that_power_factor_microvolt_per_K": {"300 K": null, "600 K": -132, "900 K": -136}, "gap_of_these_bands_eV": 5.28}, "ground_state": {"method": "r²SCAN", "program": "dft", "energy_above_hull_meV_per_atom": 30, "magnetic_order": "none"}, "notes_on_the_results": {"notes": ["The bands are r²SCAN's, corrected by a fit to HSE06's own levels at 38 k-points. Near the edges the fit misses a point that is left out of it by about 3 meV, on average.", "The bands have a gap of 5.28 eV, against a gap of 4.17 eV in r²SCAN with spin–orbit coupling.", "Within 0.3 eV of their bottom, the conduction bands have minima at Γ (one valley).", "The sums count the calculated bands' states within 1.2 eV of the band edges, with BoltzTraP2's limit on the Fermi function's argument (fd._FD_XMAX) set to 60. For the second set, our script finds the mean squared velocity at each energy in bins of 0.005 meV, on up to eight randomly shifted k-meshes.", "BoltzTraP2 interpolated the bands from 295 k-points that symmetry leaves distinct, and misses further points near the edges by about 1 meV. The crystal's lattice planes lie up to 9.1 Å apart, so each k-point near a band edge was put on a line of 12 across the zone, at right angles to those planes. As a check, the sums were repeated with lines of half as many, and with a Fourier series that is smoother from one line to the next, each time with other random shifts. That changes the given tables of Seebeck coefficients and conductivities by 5% or less, with a coefficient's size taken as at least 86 μV/K and at most 500. Any that it changes by over 5%, or doesn't give, is null, as is an axis's coefficient wherever its conductivity is. So is any mass or power factor that rests on one, or itself changes by over 10%, or whose best doping isn't settled.", "A Seebeck coefficient is also null where the Fermi level would lie over 0.5 eV beyond the gap, which wasn't calculated."]}, "run_times": {"this_property": ["r²SCAN+SOC single point with band energies, 5 runs (40 atoms, 24 k-points): from 34 s (bands at 8 k-points) to 1.9 min (bands at 56 k-points) on 16 vCPUs, summing to 4.8 min.", "Gaussian-process model of a hybrid's correction to the bands, 3 runs: 1 to 2 s each on 4 vCPUs (Intel Xeon), summing to 4 s.", "HSE06+SOC single point with band energies, 5 runs (40 atoms, 12 k-points, bands at 6 k-points, light settings): 2.6 to 4.1 min each on 32 vCPUs (AMD EPYC), summing to 18 min.", "r²SCAN+SOC single point with band energies, 4 runs (40 atoms, 24 k-points): from 3.6 min to 4.8 min (both of those: bands at 52 k-points) on 16 vCPUs (Intel Xeon), summing to 16 min.", "BoltzTraP2, band interpolation and Boltzmann transport, 3 runs (40 atoms, 40 bands): from 36 s (295 irreducible k-points) to 46 s (200 irreducible k-points) on 4 vCPUs (AMD EPYC), summing to 2.0 min.", "BoltzTraP2, band interpolation and search for valleys (40 atoms, 40 bands, 92 irreducible k-points): 3 s on 4 vCPUs (AMD EPYC).", "Together these used 15 vCPU-hours."]}}